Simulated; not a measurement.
{"formula": "RbLiCrO4", "space_group": "P31c", "property": "large polarons", "method": {"name": "r²SCAN, by Fröhlich's model and Feynman's solution of it, from the band masses, the Born charges and the vibrations at Γ", "program": "dft", "known_error": "In our tests on six simple semiconductors and halides, the electrons' coupling lay within 20% of the value that follows from measurements in five (listed by Devreese, arXiv:cond-mat/0004497) and was half of it in CuCl (whose measured phonon we took from memory), and holes, edges of d or f bands and compounds of Pb, Bi or Po weren't tested."}, "notes": ["Masses are in electron masses, at the polar phonons' energy from each band edge, and α is the Fröhlich coupling. The model leaves out short-range forces, which can trap a carrier whatever its α.", "The remaining notes are on the crystal's structure and ground state.", "In a chromate or an alkali metal's vanadate, the gap in r²SCAN can be too wide, as four were by 15 to 23% in our tests."], "caution": "Some of these results are doubtful; see the notes after them.", "values": {"electron_frohlich_coupling": 13.2, "electron_polaron_binding_meV": null, "electron_polaron_mass_m_e": null, "hole_frohlich_coupling": 7.76, "hole_polaron_binding_meV": null, "hole_polaron_mass_m_e": null, "mean_longitudinal_polar_phonon_meV": 40}, "structure": {"cell": {"a": 5.365, "c": 9.187}, "sites": [["Rb", "2a", 0, 0, 0], ["Li", "2b", "1/3", "2/3", 0.1849], ["Cr", "2b", "1/3", "2/3", 0.7966], ["O", "2b", "1/3", "2/3", 0.9753], ["O", "6c", 0.0371, 0.3841, 0.7397]], "relaxed_in": "r²SCAN", "starting_structure": "a calculated one from the Materials Project"}, "ground_state": {"method": "r²SCAN", "program": "dft", "energy_above_hull_meV_per_atom": 0, "magnetic_order": "none"}, "notes_on_the_results": {"notes": ["ε∞ is 2.69 and ε₀ is 5.70, and 1/ε∞ − 1/ε₀, as a mean over directions, is 0.196. The longitudinal polar modes that screen most lie between 14 and 123 meV. One mean stands for them only roughly.", "Electrons, at M: the conductivity mass is 7.8, and α uses ⟨√m⟩² = 11. Summed over the polar modes, α is 13.24, and with a mean phonon of 40 meV the length √(ħ/2mω) is 3.0 Å. The polaron is bound by 859 meV, and its mass is 11000. With the band's anisotropy, the coupling is taken to add to the polaron's mass as α = 16.91 would in a round band. By direction and band, the masses run from about 4.2 to 43 or more, so one mass stands for them only roughly. The polaron's binding and mass count as no value, since so strongly coupled a carrier may well trap itself and hop, which a large polaron's model doesn't describe.", "Holes, at Γ: the conductivity mass is 3.6, and α uses ⟨√m⟩² = 3.8, over 2 bands. Summed over the polar modes, α is 7.76, and with a mean phonon of 40 meV the length √(ħ/2mω) is 5.0 Å. The polaron is bound by 373 meV, and its mass is 220. With the band's anisotropy, the coupling is taken to add to the polaron's mass as α = 8.96 would in a round band. The bands' mixing, which is left out, would make the polaron heavier. By direction and band, the masses run from about 1.8 to 9.9 or more, so one mass stands for them only roughly. The polaron's binding and mass count as no value, since so strongly coupled a carrier may well trap itself and hop, which a large polaron's model doesn't describe."]}, "run_times": {"this_property": ["r²SCAN DFPT Γ-point phonons, permittivity and Born charges with their ground state (14 atoms, 48 k-points, further k-points of its own for the field's response): 29 s on 16 vCPUs (AMD EPYC).", "r²SCAN single point with band energies (14 atoms, 48 k-points, bands at 98 k-points): 12 s on 16 vCPUs (AMD EPYC).", "r²SCAN single point with band energies (14 atoms, 48 k-points, bands at 56 k-points): 17 s on 4 vCPUs (AMD EPYC).", "Together these used 12 vCPU-minutes."]}}